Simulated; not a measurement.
{"material": "amorphous Ba₀.₇Sr₀.₃O₁ on 4H-SiC", "family": "amorphous insulators on GaN and silicon carbide", "design": {"channel": "4H-SiC", "host": "Ba", "guest": "Sr", "share": 0.3, "nitrogen": 0}, "what": "one periodic stack of amorphous Ba₀.₇Sr₀.₃O₁ and 4H-SiC(0001), with two interfaces", "formula": "Ba30Sr13C120H24O55Si120", "method": "Quenched from the melt with the learned potential PET-MAD, and partly relaxed in r²SCAN with the channel's inner planes held. The barriers use this stack's line-up, HSE06 edges for the channel, and dielectric-dependent PBE0 edges for the vibrating glass. The channel is two mirrored halves, whose backs are capped with hydrogen and face each other across a gap.", "check_against_measurements": {"summary": "Barriers for holes were compared with 18 photoemission values from three groups, mostly of simple oxides on GaN. A change of insulator within one group's values was 0.63 eV off, against 1.03 eV for predicting no change, but among the metal oxides alone it was hardly better than predicting no change. Barriers for electrons failed the same check (1.6 eV off, no better than no change), and oxynitrides, the interface's own dipole and the other properties are unchecked.", "properties": {"barrier for holes": {"bar": "missed, with an error in a change of 0.63 eV, where 0.5 was allowed and predicting no change gives 1.03", "least_change_taken_as_resolved": "0.65 eV"}}, "failed": {"barrier for electrons": "an error in a change of 1.63 eV, against a bar of 0.50 and 1.60 for predicting no change"}}, "known_limit": "Against 12 measured cases on GaN and SiC, ten of this method's conduction edges were within about 0.8 eV, as often high as low. MgO's was about 3 eV too low, and that of an oxide of Al and Ti 1.5 eV too high. So a change in the barrier for electrons between insulators was no better than predicting none.", "caveats": ["By our own rule, a cell is partly crystallised if its cations' strongest Bragg peak is over half a perfect crystal's. Glassy ones have 0.15 to 0.4 of it, and some lie between.", "The hybrid's gaps of these glasses can miss those of real films by about 2 eV either way. Silica's is 9.9 eV against a measured 8.9 (Afanas'ev and Stesmans, 2000), and MgO's barriers on GaN are 2.3 eV for holes and 0.1 for electrons, against a measured 1.2 and 2.8 (Supardan and colleagues, 2019)."], "quench_ps": 13.8, "partly_crystallised": false, "strongest_bragg_peak_of_the_cations": 0.318, "barriers_ev": {"electrons": -2.028, "holes": 2.518}, "r2scan_gap_at_one_k_point_ev": 0.058, "largest_force_left_ev_angstrom": 0.117, "structure_from_learned_potential": {"lattice_angstrom": [[9.228, 5.328, 0.0], [-9.228, 5.328, 0.0], [0.0, 0.0, 53.089]], "sites_fractional": [["Si", 0.0014, 0.5011, 0.5175], ["Si", 0.1661, 0.8332, 0.5066], ["Si", 0.998, 0.0009, 0.5173], ["Si", 0.1687, 0.3368, 0.5177], ["Si", 0.339, 0.6744, 0.5161], ["Si", 0.326, 0.1663, 0.5167], ["Si", 0.5015, 0.5066, 0.5185], ["Si", 0.6658, 0.8429, 0.5165], ["Si", 0.4904, 0.9974, 0.5164], ["Si", 0.6604, 0.3295, 0.5187], ["Si", 0.8352, 0.6637, 0.5182], ["Si", 0.8347, 0.1706, 0.5178], ["C", 0.1667, 0.6663, 0.5035], ["C", 0.3301, 0.0031, 0.5026], ["C", 0.1628, 0.1674, 0.5044], ["C", 0.3349, 0.5038, 0.5049], ["C", 0.4999, 0.8379, 0.5032], ["C", 0.4969, 0.3344, 0.5056], ["C", 0.6704, 0.6719, 0.5058], ["C", 0.8353, 0.0045, 0.5045], ["C", 0.6632, 0.1653, 0.5055], ["C", 0.8311, 0.497, 0.5055], ["C", 0.9978, 0.8328, 0.5043], ["C", 0.0013, 0.3362, 0.5049], ["Si", 0.1666, 0.6649, 0.4679], ["Si", 0.3343, 0.002, 0.4675], ["Si", 0.1658, 0.1675, 0.4692], ["Si", 0.3341, 0.5004, 0.4695], ["Si", 0.5008, 0.8342, 0.4686], ["Si", 0.4996, 0.3341, 0.4698], ["Si", 0.6668, 0.6669, 0.4699], ["Si", 0.8339, 0.0016, 0.4693], ["Si", 0.6666, 0.1666, 0.4698], ["Si", 0.8318, 0.4983, 0.4697], ["Si", 0.9979, 0.8332, 0.4682], ["Si", 0.9998, 0.3333, 0.4695], ["C", 0.1667, 0.5, 0.457], ["C", 0.3333, 0.8333, 0.457], ["C", 0.1667, 1.0, 0.457], ["C", 0.3333, 0.3333, 0.457], ["C", 0.5, 0.6667, 0.457], ["C", 0.5, 0.1667, 0.457], ["C", 0.6667, 0.5, 0.457], ["C", 0.8333, 0.8333, 0.457], ["C", 0.6667, 1.0, 0.457], ["C", 0.8333, 0.3333, 0.457], ["C", 0.0, 0.6667, 0.457], ["C", 0.0, 0.1667, 0.457], ["Si", 0.1667, 0.5, 0.4213], ["Si", 0.3333, 0.8333, 0.4213], ["Si", 0.1667, 1.0, 0.4213], ["Si", 0.3333, 0.3333, 0.4213], ["Si", 0.5, 0.6667, 0.4213], ["Si", 0.5, 0.1667, 0.4213], ["Si", 0.6667, 0.5, 0.4213], ["Si", 0.8333, 0.8333, 0.4213], ["Si", 0.6667, 1.0, 0.4213], ["Si", 0.8333, 0.3333, 0.4213], ["Si", 0.0, 0.6667, 0.4213], ["Si", 0.0, 0.1667, 0.4213], ["C", 0.1667, 0.6667, 0.4095], ["C", 0.3333, 0.0, 0.4095], ["C", 0.1667, 0.1667, 0.4095], ["C", 0.3333, 0.5, 0.4095], ["C", 0.5, 0.8333, 0.4095], ["C", 0.5, 0.3333, 0.4095], ["C", 0.6667, 0.6667, 0.4095], ["C", 0.8333, 0.0, 0.4095], ["C", 0.6667, 0.1667, 0.4095], ["C", 0.8333, 0.5, 0.4095], ["C", 0.0, 0.8333, 0.4095], ["C", 0.0, 0.3333, 0.4095], ["Si", 0.1667, 0.6667, 0.3739], ["Si", 0.3333, 0.0, 0.3739], ["Si", 0.1667, 0.1667, 0.3739], ["Si", 0.3333, 0.5, 0.3739], ["Si", 0.5, 0.8333, 0.3739], ["Si", 0.5, 0.3333, 0.3739], ["Si", 0.6667, 0.6667, 0.3739], ["Si", 0.8333, 0.0, 0.3739], ["Si", 0.6667, 0.1667, 0.3739], ["Si", 0.8333, 0.5, 0.3739], ["Si", 0.0, 0.8333, 0.3739], ["Si", 0.0, 0.3333, 0.3739], ["C", 1.0, 0.5, 0.3622], ["C", 0.1667, 0.8333, 0.3622], ["C", 0.0, 0.0, 0.3622], ["C", 0.1667, 0.3333, 0.3622], ["C", 0.3333, 0.6667, 0.3622], ["C", 0.3333, 0.1667, 0.3622], ["C", 0.5, 0.5, 0.3622], ["C", 0.6667, 0.8333, 0.3622], ["C", 0.5, 1.0, 0.3622], ["C", 0.6667, 0.3333, 0.3622], ["C", 0.8333, 0.6667, 0.3622], ["C", 0.8333, 0.1667, 0.3622], ["Si", 1.0, 0.5, 0.3265], ["Si", 0.1667, 0.8333, 0.3265], ["Si", 0.0, 0.0, 0.3265], ["Si", 0.1667, 0.3333, 0.3265], ["Si", 0.3333, 0.6667, 0.3265], ["Si", 0.3333, 0.1667, 0.3265], ["Si", 0.5, 0.5, 0.3265], ["Si", 0.6667, 0.8333, 0.3265], ["Si", 0.5, 1.0, 0.3265], ["Si", 0.6667, 0.3333, 0.3265], ["Si", 0.8333, 0.6667, 0.3265], ["Si", 0.8333, 0.1667, 0.3265], ["C", 0.1667, 0.6667, 0.3146], ["C", 0.3333, 0.0, 0.3146], ["C", 0.1667, 0.1667, 0.3146], ["C", 0.3333, 0.5, 0.3146], ["C", 0.5, 0.8333, 0.3146], ["C", 0.5, 0.3333, 0.3146], ["C", 0.6667, 0.6667, 0.3146], ["C", 0.8333, 0.0, 0.3146], ["C", 0.6667, 0.1667, 0.3146], ["C", 0.8333, 0.5, 0.3146], ["C", 0.0, 0.8333, 0.3146], ["C", 0.0, 0.3333, 0.3146], ["H", 0.1667, 0.6667, 0.2944], ["H", 0.3333, 0.0, 0.2944], ["H", 0.1667, 0.1667, 0.2944], ["H", 0.3333, 0.5, 0.2944], ["H", 0.5, 0.8333, 0.2944], ["H", 0.5, 0.3333, 0.2944], ["H", 0.6667, 0.6667, 0.2944], ["H", 0.8333, 0.0, 0.2944], ["H", 0.6667, 0.1667, 0.2944], ["H", 0.8333, 0.5, 0.2944], ["H", 0.0, 0.8333, 0.2944], ["H", 0.0, 0.3333, 0.2944], ["Si", 0.9991, 0.503, 0.9989], ["Si", 0.1702, 0.8388, 0.9999], ["Si", 0.0061, 0.0042, 0.998], ["Si", 0.1677, 0.3384, 0.9969], ["Si", 0.3285, 0.6734, 0.9986], ["Si", 0.3415, 0.1726, 0.9993], ["Si", 0.5006, 0.501, 0.9979], ["Si", 0.6621, 0.83, 0.9988], ["Si", 0.5011, 0.0007, 0.0107], ["Si", 0.6684, 0.3337, 0.9984], ["Si", 0.8345, 0.67, 0.9975], ["Si", 0.8281, 0.1568, 0.9984], ["C", 0.1645, 0.669, 0.0121], ["C", 0.3353, 0.0039, 0.0133], ["C", 0.1716, 0.1719, 0.0106], ["C", 0.3335, 0.5052, 0.0102], ["C", 0.499, 0.8325, 0.0128], ["C", 0.5042, 0.3371, 0.0116], ["C", 0.6666, 0.6669, 0.011], ["C", 0.8333, 0.9961, 0.0111], ["C", 0.6689, 0.1684, 0.0125], ["C", 0.8323, 0.5016, 0.011], ["C", 0.0015, 0.8359, 0.011], ["C", 0.9966, 0.331, 0.0101], ["Si", 0.1654, 0.6661, 0.0471], ["Si", 0.3319, 0.0007, 0.0487], ["Si", 0.1675, 0.1684, 0.0464], ["Si", 0.3327, 0.5003, 0.0462], ["Si", 0.4998, 0.8311, 0.0484], ["Si", 0.501, 0.3351, 0.0468], ["Si", 0.6673, 0.6665, 0.0465], ["Si", 0.8343, 0.9991, 0.0466], ["Si", 0.669, 0.1691, 0.0483], ["Si", 0.833, 0.501, 0.0465], ["Si", 0.9992, 0.833, 0.0466], ["Si", 1.0, 0.3327, 0.0462], ["C", 0.1667, 0.5, 0.0592], ["C", 0.3333, 0.8333, 0.0592], ["C", 0.1667, 1.0, 0.0592], ["C", 0.3333, 0.3333, 0.0592], ["C", 0.5, 0.6667, 0.0592], ["C", 0.5, 0.1667, 0.0592], ["C", 0.6667, 0.5, 0.0592], ["C", 0.8333, 0.8333, 0.0592], ["C", 0.6667, 1.0, 0.0592], ["C", 0.8333, 0.3333, 0.0592], ["C", 0.0, 0.6667, 0.0592], ["C", 0.0, 0.1667, 0.0592], ["Si", 0.1667, 0.5, 0.0949], ["Si", 0.3333, 0.8333, 0.0949], ["Si", 0.1667, 1.0, 0.0949], ["Si", 0.3333, 0.3333, 0.0949], ["Si", 0.5, 0.6667, 0.0949], ["Si", 0.5, 0.1667, 0.0949], ["Si", 0.6667, 0.5, 0.0949], ["Si", 0.8333, 0.8333, 0.0949], ["Si", 0.6667, 1.0, 0.0949], ["Si", 0.8333, 0.3333, 0.0949], ["Si", 0.0, 0.6667, 0.0949], ["Si", 0.0, 0.1667, 0.0949], ["C", 0.1667, 0.6667, 0.1067], ["C", 0.3333, 0.0, 0.1067], ["C", 0.1667, 0.1667, 0.1067], ["C", 0.3333, 0.5, 0.1067], ["C", 0.5, 0.8333, 0.1067], ["C", 0.5, 0.3333, 0.1067], ["C", 0.6667, 0.6667, 0.1067], ["C", 0.8333, 0.0, 0.1067], ["C", 0.6667, 0.1667, 0.1067], ["C", 0.8333, 0.5, 0.1067], ["C", 0.0, 0.8333, 0.1067], ["C", 0.0, 0.3333, 0.1067], ["Si", 0.1667, 0.6667, 0.1423], ["Si", 0.3333, 0.0, 0.1423], ["Si", 0.1667, 0.1667, 0.1423], ["Si", 0.3333, 0.5, 0.1423], ["Si", 0.5, 0.8333, 0.1423], ["Si", 0.5, 0.3333, 0.1423], ["Si", 0.6667, 0.6667, 0.1423], ["Si", 0.8333, 0.0, 0.1423], ["Si", 0.6667, 0.1667, 0.1423], ["Si", 0.8333, 0.5, 0.1423], ["Si", 0.0, 0.8333, 0.1423], ["Si", 0.0, 0.3333, 0.1423], ["C", 1.0, 0.5, 0.154], ["C", 0.1667, 0.8333, 0.154], ["C", 0.0, 0.0, 0.154], ["C", 0.1667, 0.3333, 0.154], ["C", 0.3333, 0.6667, 0.154], ["C", 0.3333, 0.1667, 0.154], ["C", 0.5, 0.5, 0.154], ["C", 0.6667, 0.8333, 0.154], ["C", 0.5, 1.0, 0.154], ["C", 0.6667, 0.3333, 0.154], ["C", 0.8333, 0.6667, 0.154], ["C", 0.8333, 0.1667, 0.154], ["Si", 1.0, 0.5, 0.1897], ["Si", 0.1667, 0.8333, 0.1897], ["Si", 0.0, 0.0, 0.1897], ["Si", 0.1667, 0.3333, 0.1897], ["Si", 0.3333, 0.6667, 0.1897], ["Si", 0.3333, 0.1667, 0.1897], ["Si", 0.5, 0.5, 0.1897], ["Si", 0.6667, 0.8333, 0.1897], ["Si", 0.5, 1.0, 0.1897], ["Si", 0.6667, 0.3333, 0.1897], ["Si", 0.8333, 0.6667, 0.1897], ["Si", 0.8333, 0.1667, 0.1897], ["C", 0.1667, 0.6667, 0.2016], ["C", 0.3333, 0.0, 0.2016], ["C", 0.1667, 0.1667, 0.2016], ["C", 0.3333, 0.5, 0.2016], ["C", 0.5, 0.8333, 0.2016], ["C", 0.5, 0.3333, 0.2016], ["C", 0.6667, 0.6667, 0.2016], ["C", 0.8333, 0.0, 0.2016], ["C", 0.6667, 0.1667, 0.2016], ["C", 0.8333, 0.5, 0.2016], ["C", 0.0, 0.8333, 0.2016], ["C", 0.0, 0.3333, 0.2016], ["H", 0.1667, 0.6667, 0.2217], ["H", 0.3333, 0.0, 0.2217], ["H", 0.1667, 0.1667, 0.2217], ["H", 0.3333, 0.5, 0.2217], ["H", 0.5, 0.8333, 0.2217], ["H", 0.5, 0.3333, 0.2217], ["H", 0.6667, 0.6667, 0.2217], ["H", 0.8333, 0.0, 0.2217], ["H", 0.6667, 0.1667, 0.2217], ["H", 0.8333, 0.5, 0.2217], ["H", 0.0, 0.8333, 0.2217], ["H", 0.0, 0.3333, 0.2217], ["Ba", 0.4751, 0.0234, 0.9514], ["Ba", 0.8095, 0.2753, 0.6911], ["O", 0.9952, 0.9823, 0.5476], ["O", 0.0544, 0.1034, 0.7898], ["O", 0.3296, 0.7063, 0.9691], ["O", 0.4316, 0.3466, 0.6681], ["O", 0.8586, 0.6677, 0.5485], ["Ba", 0.5592, 0.8732, 0.6976], ["O", 0.0169, 0.0141, 0.9676], ["O", 0.1924, 0.4121, 0.755], ["O", 0.8687, 0.3055, 0.7771], ["O", 0.7952, 0.1269, 0.9687], ["O", 0.7715, 0.0585, 0.7216], ["O", 0.3427, 0.6974, 0.5456], ["O", 0.5396, 0.0424, 0.6666], ["O", 0.6512, 0.3231, 0.5494], ["O", 0.9508, 0.9724, 0.612], ["O", 0.1613, 0.8366, 0.8515], ["Ba", 0.3778, 0.1317, 0.6956], ["Ba", 0.6996, 0.2945, 0.8211], ["O", 0.1767, 0.5822, 0.8991], ["Ba", 0.1095, 0.4459, 0.806], ["Ba", 0.8606, 0.0606, 0.82], ["O", 0.581, 0.8429, 0.8983], ["O", 0.0483, 0.4607, 0.7049], ["Ba", 0.074, 0.5618, 0.7488], ["Sr", 0.6651, 0.4753, 0.94], ["Ba", 0.2268, 0.3875, 0.7049], ["O", 0.2337, 0.3778, 0.6152], ["Sr", 0.3499, 0.8298, 0.8833], ["O", 0.0086, 0.1507, 0.9052], ["O", 0.5987, 0.2886, 0.7186], ["Sr", 0.2164, 0.19, 0.9407], ["Ba", 0.2921, 0.2212, 0.7682], ["Ba", 0.4088, 0.6105, 0.9364], ["O", 0.993, 0.1747, 0.6651], ["O", 0.7954, 0.4749, 0.6615], ["O", 0.4169, 0.3999, 0.903], ["O", 0.3639, 0.1673, 0.9694], ["Ba", 0.1794, 0.3678, 0.8809], ["Ba", 0.6643, 0.5257, 0.6932], ["O", 0.1744, 0.3365, 0.548], ["O", 0.5091, 0.518, 0.5489], ["Ba", 0.7184, 0.7407, 0.5764], ["Sr", 0.6434, 0.1833, 0.7547], ["Ba", 0.9552, 0.7492, 0.8202], ["Sr", 0.751, 0.0833, 0.8806], ["Sr", 0.6061, 0.2812, 0.6351], ["Sr", 0.7728, 0.0025, 0.637], ["Ba", 0.0233, 0.4176, 0.6385], ["Ba", 0.6521, 0.6681, 0.8744], ["Ba", 0.8152, 0.8947, 0.9381], ["O", 0.8056, 0.2477, 0.6141], ["Ba", 0.4835, 0.5611, 0.6336], ["O", 0.7653, 0.5285, 0.8416], ["Ba", 0.0693, 0.7124, 0.9384], ["O", 0.8492, 0.694, 0.9042], ["Sr", 0.9717, 0.1758, 0.7539], ["O", 0.6611, 0.8669, 0.5463], ["O", 0.8416, 0.178, 0.5483], ["O", 0.8579, 0.897, 0.8511], ["Ba", 0.3478, 0.924, 0.8156], ["Sr", 0.0075, 0.1584, 0.5758], ["Ba", 0.226, 0.5469, 0.5784], ["O", 0.0759, 0.6574, 0.61], ["O", 0.7327, 0.2885, 0.9022], ["O", 0.0018, 0.5137, 0.9686], ["Ba", 0.6228, 0.0396, 0.5765], ["O", 0.4766, 0.1527, 0.7863], ["O", 0.5393, 0.8182, 0.6153], ["O", 0.1683, 0.3447, 0.9662], ["O", 0.7175, 0.8026, 0.6741], ["O", 0.5551, 0.0577, 0.849], ["O", 0.5011, 0.4937, 0.9675], ["O", 0.1311, 0.6779, 0.7944], ["Sr", 0.1798, 0.1608, 0.6345], ["O", 0.1563, 0.1377, 0.7217], ["Ba", 0.356, 0.88, 0.631], ["Ba", 0.0527, 0.938, 0.884], ["O", 0.3056, 0.1435, 0.5467], ["O", 0.8357, 0.6745, 0.9668], ["O", 0.2002, 0.8719, 0.9705], ["Ba", 0.4897, 0.2202, 0.8847], ["Ba", 0.9321, 0.3124, 0.9389], ["Ba", 0.896, 0.7021, 0.6329], ["O", 0.6713, 0.3131, 0.9683], ["O", 0.3184, 0.9984, 0.9098], ["O", 0.3681, 0.1028, 0.6111], ["O", 0.0223, 0.5182, 0.5475], ["Ba", 0.172, 0.9009, 0.5683], ["O", 0.6302, 0.8169, 0.969], ["Sr", 0.8435, 0.465, 0.5774], ["O", 0.6544, 0.5019, 0.6079], ["Ba", 0.9208, 0.5154, 0.8782], ["Sr", 0.9362, 0.9991, 0.6969], ["Sr", 0.4519, 0.3188, 0.5756], ["O", 0.4475, 0.9887, 0.5455], ["O", 0.9441, 0.2998, 0.8438]]}, "structure_after_r2scan": {"lattice_angstrom": [[9.228, 5.328, 0.0], [-9.228, 5.328, 0.0], [0.0, 0.0, 53.089]], "sites_fractional": [["Si", 0.0055, 0.5005, 0.5169], ["Si", 0.1655, 0.8321, 0.5055], ["Si", 0.9974, 0.9967, 0.5169], ["Si", 0.1661, 0.3324, 0.5171], ["Si", 0.337, 0.6798, 0.5166], ["Si", 0.3237, 0.1623, 0.5168], ["Si", 0.4994, 0.5032, 0.5191], ["Si", 0.667, 0.8374, 0.5169], ["Si", 0.4965, 0.0016, 0.5163], ["Si", 0.663, 0.3304, 0.5174], ["Si", 0.8399, 0.661, 0.5175], ["Si", 0.8343, 0.1693, 0.5181], ["C", 0.1666, 0.666, 0.5029], ["C", 0.3314, 0.001, 0.503], ["C", 0.1624, 0.1649, 0.5043], ["C", 0.3336, 0.5049, 0.5061], ["C", 0.5025, 0.838, 0.5039], ["C", 0.4955, 0.3325, 0.506], ["C", 0.6703, 0.6673, 0.5065], ["C", 0.8339, 0.0021, 0.5051], ["C", 0.6659, 0.1665, 0.5051], ["C", 0.8337, 0.4952, 0.505], ["C", 0.9976, 0.8313, 0.5036], ["C", 0.0004, 0.333, 0.5048], ["Si", 0.1665, 0.6647, 0.4675], ["Si", 0.3345, 0.0017, 0.4675], ["Si", 0.1656, 0.167, 0.4691], ["Si", 0.3341, 0.5012, 0.4698], ["Si", 0.5014, 0.8343, 0.4689], ["Si", 0.4989, 0.3338, 0.4698], ["Si", 0.667, 0.6659, 0.4699], ["Si", 0.8337, 0.0014, 0.4695], ["Si", 0.6675, 0.1666, 0.4695], ["Si", 0.8326, 0.4981, 0.4694], ["Si", 0.9979, 0.833, 0.4677], ["Si", 0.9993, 0.3324, 0.4694], ["C", 0.1667, 0.5, 0.457], ["C", 0.3333, 0.8333, 0.457], ["C", 0.1667, 1.0, 0.457], ["C", 0.3333, 0.3333, 0.457], ["C", 0.5, 0.6667, 0.457], ["C", 0.5, 0.1667, 0.457], ["C", 0.6667, 0.5, 0.457], ["C", 0.8333, 0.8333, 0.457], ["C", 0.6667, 1.0, 0.457], ["C", 0.8333, 0.3333, 0.457], ["C", 0.0, 0.6667, 0.457], ["C", 0.0, 0.1667, 0.457], ["Si", 0.1667, 0.5, 0.4213], ["Si", 0.3333, 0.8333, 0.4213], ["Si", 0.1667, 1.0, 0.4213], ["Si", 0.3333, 0.3333, 0.4213], ["Si", 0.5, 0.6667, 0.4213], ["Si", 0.5, 0.1667, 0.4213], ["Si", 0.6667, 0.5, 0.4213], ["Si", 0.8333, 0.8333, 0.4213], ["Si", 0.6667, 1.0, 0.4213], ["Si", 0.8333, 0.3333, 0.4213], ["Si", 0.0, 0.6667, 0.4213], ["Si", 0.0, 0.1667, 0.4213], ["C", 0.1667, 0.6667, 0.4095], ["C", 0.3333, 0.0, 0.4095], ["C", 0.1667, 0.1667, 0.4095], ["C", 0.3333, 0.5, 0.4095], ["C", 0.5, 0.8333, 0.4095], ["C", 0.5, 0.3333, 0.4095], ["C", 0.6667, 0.6667, 0.4095], ["C", 0.8333, 0.0, 0.4095], ["C", 0.6667, 0.1667, 0.4095], ["C", 0.8333, 0.5, 0.4095], ["C", 0.0, 0.8333, 0.4095], ["C", 0.0, 0.3333, 0.4095], ["Si", 0.1667, 0.6667, 0.3739], ["Si", 0.3333, 0.0, 0.3739], ["Si", 0.1667, 0.1667, 0.3739], ["Si", 0.3333, 0.5, 0.3739], ["Si", 0.5, 0.8333, 0.3739], ["Si", 0.5, 0.3333, 0.3739], ["Si", 0.6667, 0.6667, 0.3739], ["Si", 0.8333, 0.0, 0.3739], ["Si", 0.6667, 0.1667, 0.3739], ["Si", 0.8333, 0.5, 0.3739], ["Si", 0.0, 0.8333, 0.3739], ["Si", 0.0, 0.3333, 0.3739], ["C", 1.0, 0.5, 0.3622], ["C", 0.1667, 0.8333, 0.3622], ["C", 0.0, 0.0, 0.3622], ["C", 0.1667, 0.3333, 0.3622], ["C", 0.3333, 0.6667, 0.3622], ["C", 0.3333, 0.1667, 0.3622], ["C", 0.5, 0.5, 0.3622], ["C", 0.6667, 0.8333, 0.3622], ["C", 0.5, 1.0, 0.3622], ["C", 0.6667, 0.3333, 0.3622], ["C", 0.8333, 0.6667, 0.3622], ["C", 0.8333, 0.1667, 0.3622], ["Si", 1.0, 0.5, 0.3265], ["Si", 0.1667, 0.8333, 0.3265], ["Si", 0.0, 0.0, 0.3265], ["Si", 0.1667, 0.3333, 0.3265], ["Si", 0.3333, 0.6667, 0.3265], ["Si", 0.3333, 0.1667, 0.3265], ["Si", 0.5, 0.5, 0.3265], ["Si", 0.6667, 0.8333, 0.3265], ["Si", 0.5, 1.0, 0.3265], ["Si", 0.6667, 0.3333, 0.3265], ["Si", 0.8333, 0.6667, 0.3265], ["Si", 0.8333, 0.1667, 0.3265], ["C", 0.1667, 0.6667, 0.3146], ["C", 0.3333, 0.0, 0.3146], ["C", 0.1667, 0.1667, 0.3146], ["C", 0.3333, 0.5, 0.3146], ["C", 0.5, 0.8333, 0.3146], ["C", 0.5, 0.3333, 0.3146], ["C", 0.6667, 0.6667, 0.3146], ["C", 0.8333, 0.0, 0.3146], ["C", 0.6667, 0.1667, 0.3146], ["C", 0.8333, 0.5, 0.3146], ["C", 0.0, 0.8333, 0.3146], ["C", 0.0, 0.3333, 0.3146], ["H", 0.1667, 0.6667, 0.2944], ["H", 0.3333, 0.0, 0.2944], ["H", 0.1667, 0.1667, 0.2944], ["H", 0.3333, 0.5, 0.2944], ["H", 0.5, 0.8333, 0.2944], ["H", 0.5, 0.3333, 0.2944], ["H", 0.6667, 0.6667, 0.2944], ["H", 0.8333, 0.0, 0.2944], ["H", 0.6667, 0.1667, 0.2944], ["H", 0.8333, 0.5, 0.2944], ["H", 0.0, 0.8333, 0.2944], ["H", 0.0, 0.3333, 0.2944], ["Si", 0.9974, 0.4974, 0.9989], ["Si", 0.1685, 0.8371, 1.0], ["Si", 0.0032, 0.0021, 0.9988], ["Si", 0.1697, 0.3351, 0.9974], ["Si", 0.3285, 0.6708, 0.9985], ["Si", 0.3428, 0.1692, 0.9997], ["Si", 0.5029, 0.4988, 0.9985], ["Si", 0.6631, 0.829, 0.9988], ["Si", 0.5007, 0.9989, 0.0107], ["Si", 0.6676, 0.3302, 0.9992], ["Si", 0.8356, 0.6675, 0.9981], ["Si", 0.8265, 0.1549, 0.9993], ["C", 0.163, 0.6659, 0.0116], ["C", 0.3341, 0.0004, 0.0134], ["C", 0.1716, 0.1688, 0.0106], ["C", 0.3345, 0.5033, 0.01], ["C", 0.4985, 0.8305, 0.0124], ["C", 0.5037, 0.3347, 0.012], ["C", 0.6675, 0.6655, 0.011], ["C", 0.8323, 0.9943, 0.0115], ["C", 0.6681, 0.1661, 0.0131], ["C", 0.8324, 0.4988, 0.0111], ["C", 0.0005, 0.834, 0.0113], ["C", 0.9976, 0.3281, 0.0101], ["Si", 0.1652, 0.6657, 0.047], ["Si", 0.3321, 0.0002, 0.0488], ["Si", 0.1678, 0.1679, 0.0465], ["Si", 0.3331, 0.5002, 0.0462], ["Si", 0.4997, 0.8312, 0.0484], ["Si", 0.501, 0.3347, 0.0471], ["Si", 0.6677, 0.6665, 0.0466], ["Si", 0.8339, 0.9987, 0.0469], ["Si", 0.6684, 0.1684, 0.0486], ["Si", 0.833, 0.5006, 0.0467], ["Si", 0.9993, 0.8329, 0.0468], ["Si", 0.0001, 0.3322, 0.0463], ["C", 0.1667, 0.5, 0.0592], ["C", 0.3333, 0.8333, 0.0592], ["C", 0.1667, 1.0, 0.0592], ["C", 0.3333, 0.3333, 0.0592], ["C", 0.5, 0.6667, 0.0592], ["C", 0.5, 0.1667, 0.0592], ["C", 0.6667, 0.5, 0.0592], ["C", 0.8333, 0.8333, 0.0592], ["C", 0.6667, 1.0, 0.0592], ["C", 0.8333, 0.3333, 0.0592], ["C", 0.0, 0.6667, 0.0592], ["C", 0.0, 0.1667, 0.0592], ["Si", 0.1667, 0.5, 0.0949], ["Si", 0.3333, 0.8333, 0.0949], ["Si", 0.1667, 1.0, 0.0949], ["Si", 0.3333, 0.3333, 0.0949], ["Si", 0.5, 0.6667, 0.0949], ["Si", 0.5, 0.1667, 0.0949], ["Si", 0.6667, 0.5, 0.0949], ["Si", 0.8333, 0.8333, 0.0949], ["Si", 0.6667, 1.0, 0.0949], ["Si", 0.8333, 0.3333, 0.0949], ["Si", 0.0, 0.6667, 0.0949], ["Si", 0.0, 0.1667, 0.0949], ["C", 0.1667, 0.6667, 0.1067], ["C", 0.3333, 0.0, 0.1067], ["C", 0.1667, 0.1667, 0.1067], ["C", 0.3333, 0.5, 0.1067], ["C", 0.5, 0.8333, 0.1067], ["C", 0.5, 0.3333, 0.1067], ["C", 0.6667, 0.6667, 0.1067], ["C", 0.8333, 0.0, 0.1067], ["C", 0.6667, 0.1667, 0.1067], ["C", 0.8333, 0.5, 0.1067], ["C", 0.0, 0.8333, 0.1067], ["C", 0.0, 0.3333, 0.1067], ["Si", 0.1667, 0.6667, 0.1423], ["Si", 0.3333, 0.0, 0.1423], ["Si", 0.1667, 0.1667, 0.1423], ["Si", 0.3333, 0.5, 0.1423], ["Si", 0.5, 0.8333, 0.1423], ["Si", 0.5, 0.3333, 0.1423], ["Si", 0.6667, 0.6667, 0.1423], ["Si", 0.8333, 0.0, 0.1423], ["Si", 0.6667, 0.1667, 0.1423], ["Si", 0.8333, 0.5, 0.1423], ["Si", 0.0, 0.8333, 0.1423], ["Si", 0.0, 0.3333, 0.1423], ["C", 1.0, 0.5, 0.154], ["C", 0.1667, 0.8333, 0.154], ["C", 0.0, 0.0, 0.154], ["C", 0.1667, 0.3333, 0.154], ["C", 0.3333, 0.6667, 0.154], ["C", 0.3333, 0.1667, 0.154], ["C", 0.5, 0.5, 0.154], ["C", 0.6667, 0.8333, 0.154], ["C", 0.5, 1.0, 0.154], ["C", 0.6667, 0.3333, 0.154], ["C", 0.8333, 0.6667, 0.154], ["C", 0.8333, 0.1667, 0.154], ["Si", 1.0, 0.5, 0.1897], ["Si", 0.1667, 0.8333, 0.1897], ["Si", 0.0, 0.0, 0.1897], ["Si", 0.1667, 0.3333, 0.1897], ["Si", 0.3333, 0.6667, 0.1897], ["Si", 0.3333, 0.1667, 0.1897], ["Si", 0.5, 0.5, 0.1897], ["Si", 0.6667, 0.8333, 0.1897], ["Si", 0.5, 1.0, 0.1897], ["Si", 0.6667, 0.3333, 0.1897], ["Si", 0.8333, 0.6667, 0.1897], ["Si", 0.8333, 0.1667, 0.1897], ["C", 0.1667, 0.6667, 0.2016], ["C", 0.3333, 0.0, 0.2016], ["C", 0.1667, 0.1667, 0.2016], ["C", 0.3333, 0.5, 0.2016], ["C", 0.5, 0.8333, 0.2016], ["C", 0.5, 0.3333, 0.2016], ["C", 0.6667, 0.6667, 0.2016], ["C", 0.8333, 0.0, 0.2016], ["C", 0.6667, 0.1667, 0.2016], ["C", 0.8333, 0.5, 0.2016], ["C", 0.0, 0.8333, 0.2016], ["C", 0.0, 0.3333, 0.2016], ["H", 0.1667, 0.6667, 0.2217], ["H", 0.3333, 0.0, 0.2217], ["H", 0.1667, 0.1667, 0.2217], ["H", 0.3333, 0.5, 0.2217], ["H", 0.5, 0.8333, 0.2217], ["H", 0.5, 0.3333, 0.2217], ["H", 0.6667, 0.6667, 0.2217], ["H", 0.8333, 0.0, 0.2217], ["H", 0.6667, 0.1667, 0.2217], ["H", 0.8333, 0.5, 0.2217], ["H", 0.0, 0.8333, 0.2217], ["H", 0.0, 0.3333, 0.2217], ["Ba", 0.4868, 0.0127, 0.9533], ["Ba", 0.8267, 0.2274, 0.6898], ["O", 0.9916, 0.9684, 0.547], ["O", 0.0862, 0.0794, 0.7906], ["O", 0.3278, 0.6999, 0.9685], ["O", 0.4501, 0.3222, 0.6703], ["O", 0.8741, 0.6605, 0.5475], ["Ba", 0.5681, 0.816, 0.6985], ["O", 0.0077, 0.0119, 0.9683], ["O", 0.2229, 0.3626, 0.7534], ["O", 0.8983, 0.2629, 0.7756], ["O", 0.7886, 0.1225, 0.9696], ["O", 0.782, 0.0073, 0.7223], ["O", 0.3331, 0.7178, 0.546], ["O", 0.5435, 0.9824, 0.67], ["O", 0.6575, 0.3273, 0.5481], ["O", 0.9605, 0.9222, 0.6122], ["O", 0.1828, 0.7866, 0.8517], ["Ba", 0.4014, 0.0942, 0.6937], ["Ba", 0.7237, 0.2343, 0.8211], ["O", 0.1966, 0.5378, 0.8987], ["Ba", 0.1294, 0.3725, 0.8052], ["Ba", 0.8739, 0.9927, 0.8192], ["O", 0.6048, 0.7962, 0.8975], ["O", 0.0657, 0.412, 0.7052], ["Ba", 0.0979, 0.5092, 0.7497], ["Sr", 0.6738, 0.4666, 0.9414], ["Ba", 0.2371, 0.326, 0.7024], ["O", 0.2415, 0.3285, 0.6122], ["Sr", 0.3743, 0.7881, 0.8824], ["O", 0.0255, 0.1075, 0.9049], ["O", 0.618, 0.2471, 0.7182], ["Sr", 0.2096, 0.1666, 0.9429], ["Ba", 0.3156, 0.1662, 0.7662], ["Ba", 0.4101, 0.5934, 0.9376], ["O", 0.0131, 0.1267, 0.666], ["O", 0.8119, 0.4246, 0.6606], ["O", 0.4458, 0.3701, 0.9001], ["O", 0.3689, 0.161, 0.97], ["Ba", 0.1985, 0.3245, 0.8807], ["Ba", 0.6892, 0.4865, 0.6925], ["O", 0.1661, 0.3224, 0.5477], ["O", 0.4992, 0.5077, 0.5501], ["Ba", 0.7366, 0.7206, 0.5754], ["Sr", 0.6718, 0.1404, 0.7531], ["Ba", 0.9766, 0.683, 0.8212], ["Sr", 0.7749, 0.0415, 0.8805], ["Sr", 0.6265, 0.2411, 0.6327], ["Sr", 0.7847, 0.9514, 0.6365], ["Ba", 0.0422, 0.3694, 0.637], ["Ba", 0.6666, 0.6166, 0.8751], ["Ba", 0.8181, 0.8615, 0.9385], ["O", 0.8138, 0.1884, 0.6149], ["Ba", 0.4934, 0.5106, 0.6325], ["O", 0.781, 0.4634, 0.8425], ["Ba", 0.0959, 0.6956, 0.9392], ["O", 0.8699, 0.6513, 0.9044], ["Sr", 0.9983, 0.13, 0.7527], ["O", 0.6623, 0.847, 0.5473], ["O", 0.8375, 0.1756, 0.5492], ["O", 0.8843, 0.8309, 0.8487], ["Ba", 0.3672, 0.8679, 0.8152], ["Sr", 0.0128, 0.1407, 0.5749], ["Ba", 0.2705, 0.534, 0.5756], ["O", 0.1088, 0.6109, 0.6143], ["O", 0.7505, 0.2357, 0.9007], ["O", 0.9952, 0.496, 0.9684], ["Ba", 0.618, 0.9982, 0.5766], ["O", 0.4991, 0.0942, 0.785], ["O", 0.5497, 0.766, 0.616], ["O", 0.1754, 0.3388, 0.9664], ["O", 0.7302, 0.752, 0.6753], ["O", 0.5747, 0.0011, 0.8484], ["O", 0.5087, 0.4904, 0.9679], ["O", 0.1637, 0.619, 0.7957], ["Sr", 0.188, 0.1075, 0.6312], ["O", 0.1681, 0.0765, 0.7219], ["Ba", 0.3663, 0.8313, 0.6309], ["Ba", 0.0726, 0.8943, 0.8837], ["O", 0.2973, 0.132, 0.5468], ["O", 0.84, 0.6697, 0.9673], ["O", 0.1939, 0.8692, 0.9703], ["Ba", 0.5099, 0.1778, 0.8847], ["Ba", 0.9435, 0.29, 0.94], ["Ba", 0.9115, 0.6506, 0.6302], ["O", 0.6693, 0.3049, 0.9692], ["O", 0.3395, 0.9513, 0.909], ["O", 0.3838, 0.0623, 0.6139], ["O", 0.0378, 0.5166, 0.5468], ["Ba", 0.1856, 0.8738, 0.563], ["O", 0.6334, 0.8161, 0.9688], ["Sr", 0.852, 0.4105, 0.574], ["O", 0.6733, 0.4602, 0.6075], ["Ba", 0.9383, 0.4737, 0.8801], ["Sr", 0.9466, 0.947, 0.6967], ["Sr", 0.4644, 0.2991, 0.5738], ["O", 0.4677, 0.0083, 0.5459], ["O", 0.9602, 0.2276, 0.8427]]}, "definitions": "The barrier for holes is the channel's valence edge less the insulator's, and that for electrons is the insulator's conduction edge less the channel's. By our own rule, the glass's valence edge passes over one filled level for every 20 anions, which in oxides usually puts it 0.2 to 0.7 eV under the highest, and with nitrogen can put it further. Its conduction edge passes over up to as many empty levels that are spread over fewer than ten atoms.", "run_times": ["r²SCAN and HSE06 on the channel's crystal (8 atoms): 8 s on 16 vCPUs (Intel Xeon).", "melt, quench and vibrations of the glass with PET-MAD, 6 runs (92 atoms): 1,122 to 1,205 s each on 4 vCPUs (AMD EPYC, Intel Xeon).", "r²SCAN relaxation of the glass in the DFT code, 6 runs (92 atoms): 292 to 1,151 s each on 16 vCPUs (AMD EPYC, Intel Xeon).", "levels of the glass in the DFT code, once with HSE06 and twice with dielectric-dependent PBE0, 6 runs (92 atoms): 361 to 1,125 s each on 16 vCPUs (AMD EPYC, Intel Xeon).", "melt and quench of the insulator on the channel with PET-MAD, 10 runs (266 atoms): 1,106 to 1,861 s each on 16 vCPUs (AMD EPYC).", "r²SCAN relaxation of the stack in the DFT code, 10 runs (362 atoms): 361 to 1,003 s each on 16 vCPUs (Intel Xeon)."]}